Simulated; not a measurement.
{"formula": "Li4Dy3BiS8", "space_group": "R-3m", "property": "Bader charges", "method": {"name": "r²SCAN, with Bader's analysis of the density", "program": "our DFT code", "known_error": "In our tests on ten compounds of lanthanides with 4f in the core, our DFT code's charge on the lanthanide was 0.03 to 0.08 e higher than VASP's, and no other element's differed by more."}, "notes": ["Sites are numbered by element in the order of the structure's list, and are given only where an element's atoms differ by 0.05 e or more.", "A Bader charge is not an oxidation state: in a salt it's usually smaller, and in an alloy it also counts how the atoms share the space.", "Our own script averages the atoms' charges, and gives any maximum of the density on a bond between two like atoms of a non-metal or metalloid to those atoms.", "The values leave out spin–orbit coupling.", "The remaining notes are on the crystal's structure and ground state.", "Dy is calculated as trivalent, with its 4f electrons held in the core, so their moment and levels are left out. Its PAW file is pslibrary's, regenerated with an added f projector that was set by agreement with VASP.", "Without spin–orbit coupling, the gap in r²SCAN of a compound of Pb, Bi or Po can be far wider than the real one, as it is in PbTe and Bi₂Te₃.", "With spin–orbit coupling a gap in r²SCAN is usually too narrow, so it needn't be nearer the real one than the gap without.", "The ground state's values with spin–orbit coupling are our DFT code's without it, plus the changes that VASP finds in r²SCAN, since our DFT code can't add it with our PAW files that hold 4f electrons in the core."], "caution": "The crystal's structure or ground state is in some doubt; see the notes after the results.", "values": {"mean_charges_e": {"Li": 0.91, "Dy": 1.95, "Bi": 1.39, "S": -1.36}, "charges_of_unlike_sites_e": {"S1": -1.43, "S2": -1.34}, "mean_basin_volumes_Å3": {"Li": 4.0, "Dy": 15.4, "Bi": 20.5, "S": 31.0}}, "structure": {"cell": {"a": 7.851, "c": 18.594}, "sites": [["Li", "3a", 0, 0, 0], ["Li", "9e", 0.5, 0, 0], ["Dy", "9d", 0.5, 0, 0.5], ["Bi", "3b", 0, 0, 0.5], ["S", "6c", 0, 0, 0.2493], ["S", "18h", 0.1635, 0.8365, 0.0824]], "relaxed_in": "r²SCAN", "starting_structure": "a calculated one from the Alexandria database"}, "ground_state": {"method": "r²SCAN", "program": "our DFT code", "energy_above_hull_meV_per_atom": 3, "magnetic_order_without_4f_moments": "none"}, "notes_on_the_results": {"notes": ["The remaining notes are on the crystal's structure and ground state.", "The ground state's band edges weren't searched for again with spin–orbit coupling, so its gap with that may be too wide."]}, "run_times": {"this_property": ["Our DFT code, r²SCAN single point with Bader charges (16 atoms, 5×5×5 k-mesh): 32 s on 4 vCPUs (Intel Xeon)."]}}